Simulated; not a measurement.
{"formula": "Rb2AgAs3Se6", "space_group": "P2_1/c", "property": "point defect", "of": {"defect": "Se vacancy", "site": ["Se", "4e", 0.2531, 0.5832, 0.9567]}, "method": {"name": "DD-RSH-CAM supercell at one k-point, with the atoms held where r²SCAN+rVV10 left them after a search in PBEsol, and corrected for its size", "program": "VASP 6.6.1, with our DFT code for the band gap and the permittivities, and pydefect 0.10.1 for the correction", "known_error": "Seven anion vacancies' levels were 0.2 eV from measured ones on average."}, "notes": ["VASP then ran DD-RSH-CAM on four of the defect's structures and on the perfect cell, with the atoms held. Those are the states that were stable in r²SCAN or might become so, and the hybrid hasn't tested any other charge. The valence-band top is the perfect cell's highest level, moved by r²SCAN's step from its k-point to the true top, and the gap of 2.6 eV is DD-RSH-CAM's by our DFT code. DD-RSH-CAM's share of exact exchange falls from 100% at short range to 16% at long range, which is the inverse of the crystal's electronic permittivity, and is half way between at 0.4 Å.", "Only the nearest neighbours are listed, so longer bonds may be left out.", "The remaining notes are on the crystal's structure and ground state.", "r²SCAN+rVV10 puts Cu's and Ag's filled d levels too high, so such a compound's gap is typically 0.6 to 1.1 eV too narrow, and can close."], "caution": "Some of these results are doubtful; see the notes after them.", "structure": {"cell": {"a": 12.712, "b": 7.702, "c": 18.233, "beta": 128.44}, "sites": [["Rb", "4e", 0.0799, 0.1105, 0.2328], ["Rb", "4e", 0.2763, 0.6299, 0.6104], ["Ag", "4e", 0.0285, 0.0057, 0.425], ["As", "4e", 0.2811, 0.0905, 0.6541], ["As", "4e", 0.3399, 0.5442, 0.3684], ["As", "4e", 0.3898, 0.1613, 0.5065], ["Se", "4e", 0.0858, 0.2358, 0.0505], ["Se", "4e", 0.1578, 0.6783, 0.231], ["Se", "4e", 0.2241, 0.1051, 0.9182], ["Se", "4e", 0.2531, 0.5832, 0.9567], ["Se", "4e", 0.3855, 0.2113, 0.8086], ["Se", "4e", 0.4567, 0.2354, 0.6606]], "relaxed_in": "r²SCAN+rVV10", "starting_structure": "a measured one from the Crystallography Open Database"}, "values": {"host_band_gap_eV": 2.63, "stable_charges": [2, 0], "further_charges_may_be_stable": true, "transition_levels": [{"charges": "+2/0", "above_valence_band_eV": 0.65, "below_conduction_band_eV": 1.98}]}, "ground_state": {"method": "r²SCAN+rVV10", "program": "our DFT code", "energy_above_hull_meV_per_atom": 0, "magnetic_order": "none"}, "notes_on_the_results": {"notes": ["Charges from +2 to 0 were calculated, in a supercell of 96 atoms whose images lie 14.9 Å apart. There, at one mean-value k-point, away from Γ, VASP relaxed nine defect structures with PBEsol, and then, with r²SCAN+rVV10, the best at each charge that the defect held. A relaxation stops, often at its first step in the second functional, once it is predicted to gain under 4 meV more in the first or 8 meV in the second, and that gain is counted. One that runs out of steps may have up to 50 meV left. The size correction (after Kumagai and Oba) uses a static permittivity of 8.1 to 10.9 by axis. Of three sites it is on the one that is lowest at a charge of +2, by 0.29 and 0.47 eV in PBEsol. Its other charges were started only there, and on another site its levels may differ. Of the six sites that Se has, only three were calculated.", "As the Fermi level rises through the gap, the defect's charge goes from +2 to 0. (+2/0) lies 0.65 eV above the valence-band top and 1.98 eV below the conduction-band bottom. It takes more than one electron at once, but there the charge +1 lies 0.05 eV higher, so near that a negative U isn't shown. No negative state was found to be stable in the gap.", "Counting from the valence-band top, the study from r²SCAN+rVV10's energies, in HSE06's gap of 2.1 eV, has (+2/0) at 0.24 eV. That puts (+2/0) 1.90 eV below HSE06's conduction-band bottom.", "At a charge of +2, one As atom nearby moves 1.0 Å away from the site, and then has 2 Se at 2.38 Å and 1 As at 2.65 Å. At a charge of 0, its nearest As (at first 2.33 Å away) moves about 0.75 Å inwards, and its nearest Ag (at first 2.63 Å away) moves about 0.4 Å inwards.", "At a charge of 0, DD-RSH-CAM leaves a force of 0.8 eV/Å, net of any in the perfect cell, on an atom, so that state might gain up to some tenths of an eV by relaxing.", "No run was made at a negative charge, since the search stops where PBEsol shows no level of the defect's own for more electrons, so such a state isn't ruled out."]}, "run_times": {"this_property": ["Our DFT code, r²SCAN DFPT permittivity and Born charges with their ground state (48 atoms, 12 k-points, further k-points of its own for the field's response): 3.3 min on 16 vCPUs (Intel Xeon).", "Our DFT code, RPA@r²SCAN dielectric matrix at one q-point with its ground state (48 atoms, 1 k-point, 5,833 empty bands, 100 eV screening cutoff): 20 min on 16 vCPUs (Intel Xeon).", "Our DFT code, DD-RSH-CAM single point (48 atoms, 4 k-points): 32 min on 32 vCPUs (Intel Xeon).", "Our DFT code, DD-RSH-CAM's screened stand-in single point with band energies (48 atoms, 4 k-points, bands at 3 k-points): 2.8 h on 32 vCPUs (Intel Xeon).", "Our DFT code, r²SCAN single point, 2 runs (48 atoms): 16 s (12 k-points) and 36 s (32 k-points) on 16 vCPUs (Intel Xeon).", "Our DFT code, r²SCAN single point with band energies, 4 runs (48 atoms): from 36 s (18 k-points, bands at 4 k-points) to 1.9 min (12 k-points, bands at 43 k-points) on 16 vCPUs, summing to 4.4 min.", "Our DFT code, HSE06 single point with band energies (48 atoms, 4 k-points, bands at 3 k-points): 3.0 h on 32 vCPUs (Intel Xeon).", "Our DFT code, r²SCAN DFPT Γ-point phonons, permittivity and Born charges with their ground state (48 atoms, 12 k-points, further k-points of its own for the field's response): 9.8 min on 16 vCPUs (Intel Xeon).", "pydefect, finite-size charge corrections, 16 runs: 1 to 10 s each on 4 vCPUs (AMD EPYC), summing to 61 s.", "Its runs, timed or not, include those on the perfect crystal, and the semilocal search for the defect's structures."]}}